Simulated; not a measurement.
{"formula": "LaScO3", "space_group": "Pnma", "property": "point defect", "of": {"defect": "Sc on La's site"}, "method": {"name": "r²SCAN supercell at one k-point, searched from several starting structures in PBEsol, relaxed in VASP, given its energies by single points in our DFT code, corrected for its size, and set against HSE06's band edges", "program": "VASP 6.6.1 for the supercells' structures, with our DFT code for their energies, our DFT code for the band edges and the permittivity, our DFT code for the search for higher spins, and pydefect 0.10.1 for the correction", "known_error": "This sort of defect wasn't checked systematically, but donors' levels deeper than 0.1 eV were 0.4 eV from measured ones on average, and anion vacancies' 0.6 eV, and localised holes were up to 0.8 eV too deep; formation energies were 0.5 eV off for Schottky and Frenkel pairs, nearly all in halides, and a like calculation of neutral oxygen vacancies was 0.8 eV off. All those tests but the oxygen vacancies' had VASP's energies for the supercells, and not our DFT code's. For those energies the cells weren't relaxed again in our DFT code, which would usually change the energies only slightly. A capture's relaxation and emission peak are more sensitive to that."}, "notes": ["Charges from +2 to −2 were calculated, in a supercell of 80 atoms whose images lie 11.4 Å apart. There, at one mean-value k-point, away from Γ, VASP relaxed 17 defect structures with PBEsol, and then, with r²SCAN, the best at each charge that the defect held. A relaxation stops, often at its first step in the second functional, once it is predicted to gain under 4 meV more in the first or 8 meV in the second, and that gain is counted. One that runs out of steps may have up to 50 meV left. The size correction (after Kumagai and Oba) uses a static permittivity of 29 to 31 by axis.", "O₂ is taken as no richer than at 1000 K and 1 bar, and all else is at 0 K.", "The remaining notes are on the crystal's structure and ground state.", "The gap in r²SCAN is typically 20 to 30% too narrow, by our tests."], "caution": "Some of these results are doubtful; see the notes after them.", "structure": {"cell": {"a": 5.796, "b": 8.097, "c": 5.678}, "sites": [["La", "4c", 0.0438, 0.25, 0.4891], ["Sc", "4a", 0, 0, 0], ["O", "4c", 0.4679, 0.25, 0.598], ["O", "8d", 0.2042, 0.5522, 0.7043]], "relaxed_in": "r²SCAN", "starting_structure": "a measured one from the Crystallography Open Database"}, "values": {"host_band_gap_eV": 5.85, "stable_charges": null, "transition_levels": [{"charges": "+2/+1", "above_valence_band_eV": null, "below_conduction_band_eV": null}, {"charges": "+1/0", "above_valence_band_eV": 0.66, "below_conduction_band_eV": 5.18, "kind": "hole localised at the defect"}, {"charges": "0/-1", "above_valence_band_eV": 5.28, "below_conduction_band_eV": 0.57}], "formation_energy_with_fermi_level_at_valence_band_top_eV": {"+2": null, "+1": 0.65, "0": 1.32, "-1": 6.6}, "formation_energy_with_fermi_level_in_mid_gap_eV": 1.32, "growth_for_these_energies": {"favours_the_defect": "most", "chemical_potentials_from_elements_at_0_K_eV": {"Sc": -0.12, "La": 0.0}, "in_equilibrium_with": ["solid Sc₂O₃ from the Materials Project"]}, "opposite_growth": {"chemical_potentials_from_elements_at_0_K_eV": {"Sc": -8.31, "La": -7.56}, "in_equilibrium_with": ["solid La₂O₃ from the Materials Project"], "adds_to_formation_energy_eV": 0.63}, "unpaired_electrons": {"+2": null, "+1": 1, "0": 0, "-1": 1}, "capture_of_a_carrier": {"charge_before": 1, "captures": "electron", "zero_phonon_line_eV": 5.18, "relaxation_energy_eV": 1.24, "mean_phonon_energy_meV": 47, "huang_rhys_factor": 26.7, "classical_barrier_to_nonradiative_capture_eV": 3.12, "emission_peak_if_radiative_eV": 3.94, "emission_width_at_300_K_eV": 0.67}}, "ground_state": {"method": "r²SCAN", "program": "our DFT code", "energy_above_hull_meV_per_atom": 0, "magnetic_order": "none"}, "notes_on_the_results": {"notes": ["Aligned by the mean electrostatic potential, HSE06's valence-band top lies 0.70 eV below r²SCAN's, and its conduction-band bottom 0.62 eV above r²SCAN's, whose gap is 4.53 eV with the supercell's settings. Unless it is said below, a deep level stays put while those edges move, so its depth changes by that edge's shift.", "The formation energies and levels are from single points in our DFT code with r²SCAN, at the same k-point, on the structures that VASP relaxed: the perfect cell's and the defect's at charges of +2, 0, −1 and −2, and also as the trapped hole distorts it. The elements' energies are our DFT code's too, as the chemical potentials are. The structures, the spins, the orbitals that decide which states count and the relaxation that follows a capture are VASP's. So are r²SCAN's own gap and band edges above, and the energy by which the perfect crystal traps a carrier, which therefore compares only roughly with the energies here.", "The level (+2/+1) isn't settled, since if the localised hole comes out too deep, it comes out too near the valence band. At the level (+1/0) the hole is localised on a single O (one with 1 La and 3 Sc neighbours). Its energy is taken from the orbital that it empties, in the distorted cell with that orbital filled, since r²SCAN would spread it out, and moves with the valence-band top from r²SCAN to HSE06.", "At a charge of 0, it has 6 O at 2.02 to 3.02 Å, where La had 8 O at 2.39 to 2.89 Å (of which 2 O are now 3.09 Å away). At a charge of −1, with one unpaired electron and 61% of the atoms' spin on one Sc, it has 5 O at 2.16 to 2.59 Å, where La had 8 O at 2.39 to 2.89 Å (of which 3 O are now 2.88 to 3.39 Å away), and lies 0.5 Å off the site. At a charge of +2, it has 6 O at 2.07 to 2.82 Å, where La had 8 O at 2.39 to 2.89 Å (of which 2 O are now 3.10 to 3.39 Å away), and lies 0.6 Å off the site, and one O atom has moved 1.3 Å off its site. At a charge of +1 the defect has the localised hole. 68% of its orbital is on one O, with 15% on another O nearby. The first O's 3 bonds to Sc, of 2.02 to 2.19 Å, lengthen by between 0.13 and 0.21 Å, and its bond to La, of 2.58 Å, lengthens by 0.30 Å. The O moves 0.18 Å relative to those neighbours.", "Where a closed shell's last filled and first empty orbitals lay close in energy and were at least partly localised, our DFT code relaxed it in r²SCAN both without spin and as a triplet. For the charge of −2, where they lay 0.13 eV apart, the triplet puts an electron into the conduction band, and so isn't counted as a state of the defect; its total energy is 0.10 eV lower than the closed shell's. With the true, wider gap the defect might hold such a triplet, so the spin at −2 is unsure in r²SCAN. No state with opposed spins and no net moment was sought.", "For the charge of −2 the higher spin is passed over only for how its spread carriers are counted. With the true, wider gap the defect might hold them otherwise than in r²SCAN, and that spin might then be the lower. So the energy at a charge of −2 turns on that, and isn't settled. That leaves the list of stable charges unsettled.", "At a charge of +1 the defect can capture an electron from the conduction-band bottom, which frees 5.18 eV. The atoms then move, by 5.5 amu^½ Å in mass-weighted distance, and give 1.24 eV to phonons, so the emission peaks at 3.94 eV. Of that relaxation, 0.34 eV is the correction for the cell's size, mostly for the ions' polarisation beyond it. The motion and its forces are only those within the cell. By the forces that set off that motion, the phonons' mean energy is 47 meV, and so the Huang–Rhys factor is 27. That makes the band 0.57 eV wide at half its height in the cold, and 0.67 eV at 300 K. The two states' parabolas cross 3.1 eV up, which is the classical barrier to capture without light. Any error in HSE06's gap passes into these energies. Stiff modes rule the phonons' mean energy, so the Huang–Rhys factor is a lower bound. In our tests in GaN, this method's emission peaks were 0.15 to 0.9 eV too low.", "Where Sc has a partly filled d or f shell, its levels are less sure, since r²SCAN misplaces such a shell. Much of the conduction-band bottom lies on La, whose 4f levels r²SCAN misplaces, so the defect's levels are less sure than usual.", "This method gives each carrier all of its band edge's move from r²SCAN to HSE06, or none of it, though a carrier may really take a part. Carriers in a wide orbital are given all of it, which raises the calculated state by 1.2 eV at a charge of −2, and may be too much. So the energy at a charge of −2 turns on that, and isn't settled.", "By this method a hole also traps itself in the perfect crystal, by 0.35 eV, so no more than the rest of its depth binds it to the defect.", "These numbers aren't settled, and are only for information. With the Fermi level at the valence-band top, the formation energy came out at 13.39 eV at a charge of −2.", "The level (0/−1) lies inside r²SCAN's own conduction band, and would leave the gap if it moved with that edge to HSE06's. The charge +1 came out stable by no more than this method's error, so it may not be stable at all. An electron that might trap itself beside it wasn't sought. Places off the site weren't searched at a charge of 0, and so small an ion may lie lower at one. This Sc has no valence electron left to give once the defect's charge is 0, so at +2 the further holes are on the host's atoms, some of which may have formed a new bond. Only the nearest neighbours are listed, so longer bonds may be left out. HSE06 often makes so wide a gap too narrow, by a few tenths of an eV or, in the widest, by over 2 eV, so levels may lie further from one edge or both than is given, and one just inside the true gap may be missed. The edges' error also passes into the formation energies of charged states, and of those with a shallow or localised carrier.", "With two or more holes, this defect may have a lower structure than the search found, since the atoms around it can then bond or move in more ways than were tried. So the values that this is likeliest to change aren't given, and the others are for the structures that were found."]}, "run_times": {"this_property": ["Our DFT code, r²SCAN single point, 7 runs: from 10 s (20 atoms, 36 k-points) to 58 s (80 atoms, 1 k-point, spin-polarised, charged cell) on 4 vCPUs, summing to 4.4 min.", "Our DFT code, HSE06 single point with band energies (20 atoms, 24 k-points, bands at 4 k-points): 71 s on 16 vCPUs (AMD EPYC).", "Our DFT code, r²SCAN single point with band energies, 2 runs (20 atoms, 90 k-points): 12 s (bands at 4 k-points) and 50 s (bands at 14 k-points) on 4 vCPUs.", "Our DFT code, r²SCAN DFPT Γ-point phonons, permittivity and Born charges with their ground state (20 atoms, 36 k-points, further k-points of its own for the field's response): 31 s on 16 vCPUs (AMD EPYC).", "pydefect, finite-size charge corrections, 26 runs: 2 to 5 s each on 4 vCPUs (AMD EPYC), summing to 72 s.", "Our DFT code, r²SCAN relaxation of a supercell's atoms, to compare its spins, 2 runs (80 atoms, 1 k-point, 3 steps): 3.4 min and 4.7 min (spin-polarised) on 4 vCPUs (Intel Xeon).", "Its runs, timed or not, include those on the perfect crystal, and any on an element, but not those behind its hull of competing phases."]}}